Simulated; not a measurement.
{"formula": "InGaP2", "space_group": "P-4m2", "property": "self-trapping of a carrier as a small polaron", "of": {"carrier": "hole"}, "method": {"name": "r²SCAN supercell at one k-point, searched from several distortions in PBEsol, with the carrier's self-interaction avoided by taking its energy from an orbital of the distorted, neutral cell and its forces from a run with a twentieth of it", "program": "VASP 6.6.1, with our DFT code for the permittivities", "known_error": "In 34 cases in oxides and halides, of which only three were free holes, it agreed with measurement on whether a carrier traps itself."}, "notes": ["A starting distortion around a single atom was calculated for P and In, and for no other element.", "The remaining notes are on the crystal's structure and ground state.", "The gap in r²SCAN is typically 20 to 30% too narrow, by our tests."], "caution": "The crystal's structure or ground state is in some doubt; see the notes after the results.", "structure": {"cell": {"a": 4.002, "c": 5.718}, "sites": [["In", "1a", 0, 0, 0], ["Ga", "1c", 0.5, 0.5, 0.5], ["P", "2g", 0, 0.5, 0.2714]], "relaxed_in": "r²SCAN", "starting_structure": "an ordered model of a disordered alloy, made by putting other elements into a structure from the Materials Project or the Crystallography Open Database and relaxing it with the learned potential PET-OMat"}, "values": {"trapping_energy_eV": 0.0}, "ground_state": {"method": "r²SCAN", "program": "our DFT code", "energy_above_hull_meV_per_atom": 29, "magnetic_order": "none"}, "notes_on_the_results": {"notes": ["The supercell has 48 atoms, and its images lie 10.6 Å apart. In that cell, at one mean-value k-point, away from Γ, VASP relaxed two starting distortions with PBEsol, in which none bound the hole, and then the likeliest of them with r²SCAN. In r²SCAN, at that k-point, the undistorted cell's highest filled orbital is 70% on P, 22% on In and 8% on Ga, counting only what lies within spheres about the atoms.", "No self-trapped hole was found. From the likeliest starting structure it spread too far to count as localised in both functionals, even when the forces that it exerts on the atoms were artificially increased. So the trapping energy is given as 0. A large polaron, wider than the cell, isn't ruled out.", "The remaining notes are on the crystal's structure and ground state.", "Another structure of this formula, one from Alexandria in space group I-42d, lies 17 meV per atom below the crystal."]}, "run_times": {"this_property": ["Our DFT code, r²SCAN single point (4 atoms, 96 k-points): 8 s on 4 vCPUs (Intel Xeon Platinum 8488C).", "Our DFT code, r²SCAN DFPT Γ-point phonons, permittivity and Born charges with their ground state (4 atoms, 256 k-points, 864-point k-mesh for the density and further k-points of its own for the field's response): 58 s on 4 vCPUs (Intel Xeon 6975P-C)."]}}